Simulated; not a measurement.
{"formula": "TiPtSi", "space_group": "Pnma", "property": "relaxed structure and formation energy", "method": {"name": "r²SCAN", "program": "dft", "known_error": "On alloys and other crystals with few anions or none in our tests, it missed measured formation enthalpies by 0.05 eV per atom and volumes by 1.5% on average."}, "notes": ["A learned potential took the relaxation's first steps, and DFT finished it. No distortion of lower symmetry was looked for, except any that an order of spins or orbitals brings, so the crystal may be unstable against one.", "The values with spin–orbit coupling rest on a further run, with no atom moved. All the others leave it out.", "The hull is built from a list of measured and predicted phases of these elements, in the same method. Most of those were relaxed by a learned potential and then loosely by DFT, which in a few left the potential's cell as it was.", "In our tests the cohesive energies of 22 transition metals missed by 0.4 eV per atom on average, and a compound carries its elements' errors in proportion.", "The formation energy is relative to ω-Ti (lower in r²SCAN than its usual form), fcc Pt and diamond Si."], "caution": "Some of these results are doubtful; see the notes after them.", "structure": {"cell": {"a": 6.353, "b": 3.792, "c": 7.346}, "sites": [["Ti", "4c", 0.0268, 0.25, 0.174], ["Pt", "4c", 0.1478, 0.25, 0.5656], ["Si", "4c", 0.2579, 0.25, 0.8763]], "relaxed_in": "r²SCAN", "before_relaxation": {"source": "a calculated one from the Materials Project", "space_group": "Pnma", "cell": {"a": 6.356, "b": 3.797, "c": 7.346}, "sites": [["Ti", "4c", 0.027, 0.25, 0.1743], ["Pt", "4c", 0.1479, 0.25, 0.5652], ["Si", "4c", 0.2577, 0.25, 0.8761]]}}, "values": {"formation_energy_eV_per_atom": -1.069, "energy_above_hull_meV_per_atom": 0, "cohesive_energy_eV_per_atom": 6.08, "band_gap_eV": 0.0, "states_at_fermi_level_per_eV_per_atom": 0.14, "unenhanced_sommerfeld_coefficient_mJ_per_K2_per_mol_of_atoms": 0.34, "density_g_per_cm3": 10.17, "volume_Å3_per_atom": 14.75, "magnetic_order": "none", "formation_energy_with_spin_orbit_eV_per_atom": -1.06, "band_gap_with_spin_orbit_eV": 0.0, "states_at_fermi_level_with_spin_orbit_per_eV_per_atom": 0.15, "dimensions_of_bonding": 3, "is_polar": false, "nearest_neighbours_Å": {"Pt–Si": 2.39, "Ti–Si": 2.63}, "neighbours": {"Ti": "5 Si (1 at 2.63, 2 at 2.65 and 2 at 2.77 Å), 6 Pt (2 at 2.91, 2 at 2.92 and 2 at 2.98 Å) and 4 Ti (2 at 3.20 and 2 at 3.37 Å)", "Pt": "4 Si (1 at 2.39, 2 at 2.43 and 1 at 2.51 Å), 2 Pt at 2.84 Å and 6 Ti (2 at 2.91, 2 at 2.92 and 2 at 2.98 Å) [distorted cuboctahedron]", "Si": "4 Pt (1 at 2.39, 2 at 2.43 and 1 at 2.51 Å) and 5 Ti (1 at 2.63, 2 at 2.65 and 2 at 2.77 Å)"}, "shortest_distances_of_other_pairs_Å": {"Si–Si": 3.68}, "lowest_mixture_of_other_formulas": [{"formula": "Ti2PtSi2", "space_group": "P4/mbm", "share_of_atoms": 0.556, "formation_energy_eV_per_atom": -0.939, "structure_is_from": "Alexandria"}, {"formula": "Pt2TiSi", "space_group": "Cmcm", "share_of_atoms": 0.444, "formation_energy_eV_per_atom": -0.944, "structure_is_from": "Alexandria"}], "energy_above_that_mixture_meV_per_atom": -128}, "notes_on_the_results": {"notes": ["The states at the Fermi level are averaged over about 0.1 eV. Its bands overlap so little that this average may be what gives it most of them, so they and the Sommerfeld coefficient are only rough.", "Another structure of this formula, one from the Materials Project in space group F-43m, lies 12 meV per atom above the crystal.", "The relaxed crystal is itself among the listed phases, one from the Materials Project, and the Materials Project or the COD lists a sample in its space group.", "No lower state came from starting with parallel spins.", "It has no gap, as the valence and conduction bands overlap, by at least 0.20 eV.", "With spin–orbit coupling it has no gap, as the valence and conduction bands overlap by at least 0.15 eV. Without it there is none, as they overlap by at least 0.20 eV. The two overlaps come from different k-points, so a change in them needn't all be the coupling's.", "Its bands, in r²SCAN, touch or overlap only slightly, and that functional can close a real gap."]}, "run_times": {"relaxation_and_ground_state": ["r²SCAN single point, 5 runs (12 atoms): from 15 s (200 k-points, light settings) to 1.7 min (200 k-points, spin-polarised, light settings) on 4 vCPUs (Intel Xeon), summing to 4.0 min.", "r²SCAN relaxation (12 atoms, 224 k-points, 5 steps): 37 s on 16 vCPUs (AMD EPYC).", "r²SCAN single point with band energies, 2 runs (12 atoms, 270 k-points): 24 s (bands at 232 k-points) and 51 s (bands at 692 k-points) on 16 vCPUs (AMD EPYC).", "r²SCAN single point with band energies (12 atoms, 270 k-points, bands at 17 k-points): 27 s on 4 vCPUs (Intel Xeon).", "r²SCAN single point with density of states (12 atoms, 108 k-points, 864-point k-mesh for the density of states): 13 s on 16 vCPUs (AMD EPYC).", "r²SCAN+SOC single point with density of states (12 atoms, 108 k-points, 864-point k-mesh for the density of states): 3.4 min on 16 vCPUs (AMD EPYC).", "r²SCAN+SOC single point with band energies (12 atoms, 108 k-points, bands at 15 k-points): 60 s on 16 vCPUs (AMD EPYC).", "Together these used 2.0 vCPU-hours."]}}